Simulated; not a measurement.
{"formula": "Ge3SeS2", "space_group": "P2_1/m", "property": "point defect", "of": {"defect": "N on S's site", "site": ["S", "2e", 0.9478, 0.25, 0.6117]}, "method": {"name": "r²SCAN+rVV10 supercell at one k-point, searched from several starting structures in PBEsol, corrected for its size, and set against HSE06's band edges", "program": "VASP 6.6.1, with our DFT code for the band edges and the permittivity, and pydefect 0.10.1 for the correction", "known_error": "Twenty-four acceptors' levels were 0.26 eV from measured ones on average, and mostly too deep; formation energies were 0.5 eV off for Schottky and Frenkel pairs, nearly all in halides, and a like calculation of neutral oxygen vacancies was 0.8 eV off."}, "notes": ["Charges from +1 to −1 were calculated, in a supercell of 72 atoms whose images lie 11.6 Å apart. There, at one mean-value k-point, away from Γ, VASP relaxed eleven defect structures with PBEsol, and then, with r²SCAN+rVV10, the best at each charge that the defect held. A relaxation stops, often at its first step in the second functional, once it is predicted to gain under 4 meV more in the first or 8 meV in the second, and that gain is counted. One that runs out of steps may have up to 50 meV left. The size correction (after Kumagai and Oba) uses a static permittivity of 18 to 32 by axis. Of two sites it is on the one that is lowest at a charge of −1, by 0.16 eV in PBEsol. Its other charges were started only there, and on another site its levels may differ.", "Only the nearest neighbours are listed, so longer bonds may be left out."], "caution": "Some of these results are doubtful; see the notes after them.", "structure": {"cell": {"a": 5.785, "b": 3.664, "c": 12.435, "beta": 98.87}, "sites": [["Ge", "2e", 0.1215, 0.25, 0.1519], ["Ge", "2e", 0.255, 0.25, 0.4931], ["Ge", "2e", 0.3393, 0.25, 0.8312], ["Se", "2e", 0.5227, 0.25, 0.2841], ["S", "2e", 0.7333, 0.25, 0.9491], ["S", "2e", 0.9478, 0.25, 0.6117]], "relaxed_in": "r²SCAN+rVV10", "starting_structure": "a calculated one from the Alexandria database"}, "values": {"host_band_gap_eV": 0.9, "stable_charges": [0, -1], "transition_levels": [{"charges": "0/-1", "above_valence_band_eV": 0.02, "below_conduction_band_eV": 0.88, "kind": "shallow acceptor"}], "formation_energy_with_fermi_level_at_valence_band_top_eV": {"0": 1.5, "-1": 1.52}, "formation_energy_with_fermi_level_in_mid_gap_eV": 1.07, "growth_for_these_energies": {"favours_the_defect": "most", "chemical_potentials_from_elements_at_0_K_eV": {"N": -1.03, "S": -0.6}, "in_equilibrium_with": ["the phases into which the crystal would decompose, in its place", "elemental Ge", "N₂ gas at 1000 K and 1 bar", "solid GeS₂ from the Materials Project"]}}, "ground_state": {"method": "r²SCAN+rVV10", "program": "our DFT code", "energy_above_hull_meV_per_atom": 64, "magnetic_order": "none"}, "notes_on_the_results": {"notes": ["Aligned by the mean electrostatic potential, HSE06's valence-band top lies 0.14 eV below r²SCAN+rVV10's, and its conduction-band bottom 0.19 eV above r²SCAN+rVV10's, whose gap is 0.57 eV with the supercell's settings. Unless it is said below, a deep level stays put while those edges move, so its depth changes by that edge's shift.", "The level (0/−1) is shallow: no deeper state of its hole was found by a search that began in PBEsol, and a hydrogen-like model with a calculated band mass of 0.74 free-electron masses binds it by roughly 0.017 eV.", "At a charge of −1, it has 4 Ge at 1.97 to 2.06 Å, where S had 3 Ge at 2.44 to 2.48 Å, and lies 0.5 Å off the site, and one Ge atom has moved 1.5 Å towards the defect's site.", "These energies put the crystal 64 meV per atom above its competing phases of other formulas, so it is taken as level with them, which narrows the chemical potentials' range or fixes them.", "With the Fermi level at the valence-band top, the formation energy is 3.37 eV at a charge of +1. By these runs that charge is never stable, and in a larger cell the defect may not keep it.", "N₂ is taken as no richer than at 1000 K and 1 bar, and all else is at 0 K. No growth is in equilibrium with so unstable a crystal. Its own atoms' chemical potentials are on average 0.06 eV higher than those that are used, and one element's may be many times that, which would shift the formation energies, but not the levels.", "The remaining notes are on the crystal's structure and ground state.", "At its size, the gap in r²SCAN+rVV10 is typically 20 to 40% too narrow, by our tests, and can be under half the real one."]}, "run_times": {"this_property": ["Our DFT code, r²SCAN single point, 2 runs (12 atoms): 9 s (40 k-points) and 20 s (144 k-points) on 4 vCPUs (AMD EPYC).", "Our DFT code, r²SCAN single point with band energies (12 atoms, 100 k-points, bands at 148 k-points): 15 s on 16 vCPUs (AMD EPYC).", "Our DFT code, r²SCAN single point with band energies, 2 runs (12 atoms, 100 k-points): 17 s (bands at 22 k-points) and 17 s (bands at 30 k-points) on 4 vCPUs (AMD EPYC).", "Our DFT code, HSE06 single point with band energies (12 atoms, 70 k-points, bands at 6 k-points): 3.4 min on 16 vCPUs (AMD EPYC).", "Our DFT code, r²SCAN single point with band energies (12 atoms, 70 k-points, bands at 4 k-points): 19 s on 4 vCPUs (AMD EPYC).", "Our DFT code, r²SCAN DFPT Γ-point phonons, permittivity and Born charges with their ground state (12 atoms, 100 k-points, further k-points of its own for the field's response): 1.7 min on 16 vCPUs (AMD EPYC).", "pydefect, finite-size charge corrections, 9 runs: 2 to 4 s each on 4 vCPUs, summing to 24 s.", "Its runs, timed or not, include those on the perfect crystal, and any on an element, but not those behind its hull of competing phases."]}}